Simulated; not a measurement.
{"formula": "C17H20AlNS", "space_group": "P-1", "property": "orbital make-up of the electronic states", "method": {"name": "r²SCAN+rVV10, with Löwdin's projections of the states", "program": "our DFT code", "known_error": "In our tests on 61 crystals, our DFT code and VASP agreed within 0.05 eV on a centre and 1 point on a share nine times in ten, but another choice of orbitals often changes a share by 10 to 60% of itself, and typically moves a centre by 0.1 eV, or by 0.3 for an early metal's d and 0.7 for a metal's p."}, "notes": ["Our DFT code projects the states on free atoms' orbitals, made orthogonal by Löwdin's method, and our own script averages over energy, so counts and shares are approximate.", "A shell's centre is the mean energy of the middle 80% of its filled states, over all its element's atoms, and its marks are the means around their 10% and 90% points. Its count includes its share of the bonds, so a formally empty shell has one too.", "Energies are from the valence-band top, and states are counted down to −12 eV. A shell may have gaps between its marks, so its centre is a mean and needn't be a level. Weight in a distant band can pull a mark far out, and the centre too.", "The shares of the highest filled and the lowest empty state are means over any states that are degenerate with them. Those within 0.3 eV can differ, since a flatter band nearby can outweigh that state.", "The rest of the states lies in shells that aren't named, such as most elements' outer s, or in no orbital, as between the atoms.", "The remaining notes are on the crystal's structure and ground state.", "In a crystal of molecules, the gap in r²SCAN+rVV10 was typically 35 to 45% narrower than by G₀W₀ in our tests."], "caution": "Some of these results are doubtful; see the notes after them.", "structure": {"cell": {"a": 8.34, "b": 10.114, "c": 11.045, "alpha": 61.97, "beta": 72.32, "gamma": 72.11}, "sites": [["N", "2i", 0.0055, 0.152, 0.2456], ["H", "2i", 0.0429, 0.2799, 0.8705], ["H", "2i", 0.0589, 0.7512, 0.5484], ["H", "2i", 0.152, 0.4537, 0.2691], ["H", "2i", 0.1663, 0.5531, 0.458], ["H", "2i", 0.1294, 0.4855, 0.1037], ["H", "2i", 0.1823, 0.0861, 0.5141], ["H", "2i", 0.2202, 0.695, 0.2015], ["H", "2i", 0.2536, 0.8916, 0.2612], ["H", "2i", 0.2809, 0.0565, 0.8851], ["H", "2i", 0.2611, 0.9351, 0.462], ["H", "2i", 0.2918, 0.2674, 0.5239], ["H", "2i", 0.3352, 0.4445, 0.1391], ["H", "2i", 0.3576, 0.48, 0.8714], ["H", "2i", 0.3095, 0.1705, 1.0078], ["H", "2i", 0.4011, 0.0437, 0.4458], ["H", "2i", 0.4506, 0.0233, 0.1112], ["H", "2i", 0.4693, 0.2858, 0.7767], ["H", "2i", 0.4903, 0.3261, 0.4565], ["H", "2i", 0.454, 0.1793, 0.6256], ["H", "2i", 0.4843, 0.212, 0.0306], ["Al", "2i", 0.2331, 0.1931, 0.2424], ["C", "2i", 0.0064, 0.0307, 0.2183], ["C", "2i", 0.0313, 0.192, 0.8456], ["C", "2i", 0.1184, 0.7938, 0.1957], ["C", "2i", 0.1444, 0.7527, 0.7618], ["C", "2i", 0.1452, 0.9584, 0.8198], ["C", "2i", 0.1466, 0.6479, 0.5998], ["C", "2i", 0.1386, 0.9036, 0.2281], ["C", "2i", 0.1648, 0.0682, 0.8535], ["C", "2i", 0.1995, 0.6292, 0.7168], ["C", "2i", 0.209, 0.5371, 0.5483], ["C", "2i", 0.2073, 0.4152, 0.185], ["C", "2i", 0.2726, 0.0515, 0.4337], ["C", "2i", 0.3174, 0.4976, 0.7793], ["C", "2i", 0.3268, 0.4054, 0.6099], ["C", "2i", 0.3799, 0.3881, 0.7258], ["C", "2i", 0.394, 0.2878, 0.5518], ["C", "2i", 0.385, 0.1422, 0.0854], ["S", "2i", 0.2905, 0.7973, 0.8126]], "relaxed_in": "r²SCAN+rVV10", "starting_structure": "a measured one from the Crystallography Open Database"}, "values": {"filled_shells": {"N 2p": {"electrons_per_atom": 3.6, "centre_eV": -5.1, "lower_mark_eV": -9.5, "upper_mark_eV": -1.6}, "H 1s": {"electrons_per_atom": 0.8, "centre_eV": -5.49, "lower_mark_eV": -11.1, "upper_mark_eV": -2.8}, "Al 3p": {"electrons_per_atom": 1.2, "centre_eV": -3.19, "lower_mark_eV": -11.1, "upper_mark_eV": -0.1}, "C 2p": {"electrons_per_atom": 3.0, "centre_eV": -4.17, "lower_mark_eV": -8.7, "upper_mark_eV": -0.7}, "S 3p": {"electrons_per_atom": 3.7, "centre_eV": -3.73, "lower_mark_eV": -7.8, "upper_mark_eV": -0.9}}, "shares_within_0.3_eV_of_the_valence_band_top_percent": {"C 2p": 74, "Al 3p": 12, "H 1s": 6, "S 3p": 2, "N 2p": 1, "the rest": 5}, "shares_within_0.3_eV_of_the_conduction_band_bottom_percent": {"C 2p": 71, "N 2p": 13, "S 3p": 11, "H 1s": 2, "the rest": 4}, "shares_of_the_highest_filled_state_percent": {"C 2p": 76, "Al 3p": 12, "H 1s": 6, "N 2p": 3, "the rest": 4}, "shares_of_the_lowest_empty_state_percent": {"C 2p": 72, "N 2p": 12, "S 3p": 10, "H 1s": 2, "the rest": 4}}, "ground_state": {"method": "r²SCAN+rVV10", "program": "our DFT code", "energy_above_hull_meV_per_atom": 188, "magnetic_order": "none"}, "notes_on_the_results": {"notes": ["What a shell has below the lowest energy that is counted, as in the 2s bands of N, O and F, is left out, so its count can be short. That limit may run through a band here, so the marks and centres of H 1s and Al 3p may depend on it.", "The remaining notes are on the crystal's structure and ground state.", "Its volume ends 6% smaller than in the measured structure from which it began. The calculation leaves out thermal and zero-point expansion."]}, "run_times": {"this_property": ["Our DFT code, r²SCAN+rVV10 single point with density of states (80 atoms, 36 k-points, 294-point k-mesh for the density of states): 3.9 min on 16 vCPUs (AMD EPYC)."]}}